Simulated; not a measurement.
{"formula": "SrCo3(P2O7)2", "space_group": "P2_1/c", "property": "effective masses", "method": {"name": "r²SCAN+U without spin–orbit coupling or phonons, as the bare bands' conductivity masses, averaged over each edge's carriers at 300 K", "program": "The DFT code and BoltzTraP2 26.3.1"}, "notes": ["A carrier's mass is the harmonic mean over directions.", "The distance to the next band is the least at one k-point, among the states within 0.1 eV of the edge.", "The moments are held in their order, which a real crystal may have lost at 300 K. Another order, even of nearly the same energy, can halve or double a heavy mass.", "Values are capped at 50 mₑ. A heavier mass is only rough, and the interpolation's noise can make it far too light.", "These masses can depend strongly on the U, and with the same U two codes differed by a quarter in one of our tests. Real carriers in such a crystal may hop as small polarons, which are left out.", "Coordinates of k are in the reciprocal axes of the conventional cell.", "The remaining notes are on the crystal's structure and ground state.", "In our tests on oxides, the gap in r²SCAN with a U missed measured ones by 0.5 eV on average, and was about as often too wide as too narrow.", "r²SCAN+U can choose the wrong magnetic order, or give one to a crystal that really has none."], "caution": "Some of these results are doubtful; see the notes after them.", "values": {"electron_mass_mₑ": "over 50", "electron_masses_by_direction_mₑ": {"along b": "over 50", "along a": "over 50", "normal to the ab plane": "over 50"}, "electron_density_of_states_mass_mₑ": 28, "effective_density_of_conduction_states_at_300_K_per_cm3": 3.7e+21, "conduction_bottom_at": "zone-boundary point k = (0.5, 0, −0.5)", "distance_to_the_next_conduction_band_of_its_spin_eV": 0.0, "hole_mass_mₑ": 14, "hole_masses_by_direction_mₑ": {"along b": 9.5, "at 19° from c": 15, "at 19° from the normal to the bc plane": 28}, "hole_density_of_states_mass_mₑ": 8.4, "effective_density_of_valence_states_at_300_K_per_cm3": 6.1e+20, "valence_top_at": "zone-boundary point k = (0.5, 0, 0)", "distance_to_the_next_valence_band_of_its_spin_eV": 0.09}, "structure": {"cell": {"a": 7.483, "b": 7.739, "c": 9.539, "beta": 112.11}, "sites": [["Sr", "2a", 0, 0, 0], ["Co", "2b", 0.5, 0, 0], ["Co", "4e", 0.3137, 0.1257, 0.4731], ["P", "4e", 0.1037, 0.0571, 0.7022], ["P", "4e", 0.3889, 0.704, 0.1941], ["O", "4e", 0.098, 0.5164, 0.8051], ["O", "4e", 0.122, 0.1784, 0.5843], ["O", "4e", 0.1832, 0.629, 0.179], ["O", "4e", 0.2295, 0.1161, 0.8642], ["O", "4e", 0.3438, 0.6242, 0.6125], ["O", "4e", 0.4735, 0.5776, 0.1134], ["O", "4e", 0.5003, 0.711, 0.3646]], "relaxed_in": "r²SCAN+U (U = 2.3 eV on Co)", "starting_structure": "a measured one from the Crystallography Open Database"}, "ground_state": {"method": "r²SCAN+U", "program": "dft", "energy_above_hull_meV_per_atom": 0, "magnetic_order": "antiferromagnetic"}, "notes_on_the_results": {"notes": ["The conduction band comes within 0.02 eV of its bottom at the zone-boundary point k = (0.5, 0, 0) too.", "Electrons, whose edge lies at the zone-boundary point k = (0.5, 0, −0.5): 68 mₑ along b, 340 along a and 5500 normal to the ab plane, with a harmonic mean of 170. Their band comes within 0.02 eV of that edge at the zone-boundary point k = (0.5, 0, 0), where the gap counts as direct. Their density-of-states mass, with all bands and valleys, is 27.8 mₑ. At the edge's own wavevector, the next band of its spin lies 0.06 eV higher. Among the states within 0.1 eV of the edge, that vertical distance falls to zero."], "on_the_method": {"known_error": "We have no test on magnets or on bands as narrow as its electrons' and holes', whose masses depend strongly on the functional and the U, and whose real carriers often hop as small polarons."}}, "run_times": {"this_property": ["r²SCAN+U single point with band energies, 7 runs (44 atoms, 80 k-points, spin-polarised): from 91 s (bands at 61 k-points) to 3.2 min (bands at 174 k-points) on 16 vCPUs, summing to 15 min.", "BoltzTraP2, band interpolation and Boltzmann transport (44 atoms, 18 bands, 195 irreducible k-points): 5 s on 4 vCPUs (Intel Xeon).", "Together these used 4.0 vCPU-hours."]}}